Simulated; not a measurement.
{"formula": "TaRu5Ga4", "space_group": "P4/mmm", "property": "relaxed structure and formation energy", "method": {"name": "r²SCAN", "program": "dft", "known_error": "On alloys and other crystals with few anions or none in our tests, it missed measured formation enthalpies by 0.05 eV per atom and volumes by 1.5% on average. Its competing phases and elements may have used any of our builds. Put on one zero, their energies agreed within 0.13 meV per atom in nine of ten, but about one magnetic run in fifty ended in another state."}, "notes": ["A learned potential took the relaxation's first steps, and DFT finished it. No distortion of lower symmetry was looked for, except any that an order of spins or orbitals brings, so the crystal may be unstable against one.", "The values with spin–orbit coupling rest on a further run, with no atom moved and the spins started along c. All the others leave it out.", "The hull is built from a list of measured and predicted phases of these elements, in the same method. Most of those were relaxed by a learned potential and then loosely by DFT, which in a few left the potential's cell as it was.", "In our tests the cohesive energies of 22 transition metals missed by 0.4 eV per atom on average, and a compound carries its elements' errors in proportion.", "The states at the Fermi level are averaged over about 0.1 eV.", "A label such as Ru1 counts that element's sites, in the structure's order.", "The formation energy is relative to bcc Ta, hcp Ru and α-Ga.", "Our list of phases has no other structure of this formula, so none was compared."], "caution": "Some of these results are doubtful; see the notes after them.", "structure": {"cell": {"a": 3.062, "c": 14.918}, "sites": [["Ta", "1a", 0, 0, 0], ["Ru", "1d", 0.5, 0.5, 0.5], ["Ru", "2h", 0.5, 0.5, 0.1031], ["Ru", "2h", 0.5, 0.5, 0.3008], ["Ga", "2g", 0, 0, 0.2075], ["Ga", "2g", 0, 0, 0.4017]], "relaxed_in": "r²SCAN", "before_relaxation": {"source": "a calculated one from the Alexandria database", "space_group": "P4/mmm", "cell": {"a": 3.092, "c": 15.064}, "sites": [["Ta", "1a", 0, 0, 0], ["Ru", "1d", 0.5, 0.5, 0.5], ["Ru", "2h", 0.5, 0.5, 0.1026], ["Ru", "2h", 0.5, 0.5, 0.3009], ["Ga", "2g", 0, 0, 0.2067], ["Ga", "2g", 0, 0, 0.401]]}}, "values": {"formation_energy_eV_per_atom": -0.421, "energy_above_hull_meV_per_atom": 57, "cohesive_energy_eV_per_atom": 5.5, "band_gap_eV": 0.0, "states_at_fermi_level_per_eV_per_atom": 0.55, "unenhanced_sommerfeld_coefficient_mJ_per_K2_per_mol_of_atoms": 1.29, "density_g_per_cm3": 11.46, "volume_Å3_per_atom": 13.99, "magnetic_order": "ferromagnetic", "kind_of_order_is_decided_in_this_method": false, "net_moment_μB_per_formula_unit": 0.3, "formation_energy_with_spin_orbit_eV_per_atom": -0.421, "band_gap_with_spin_orbit_eV": 0.0, "states_at_fermi_level_with_spin_orbit_per_eV_per_atom": 0.56, "dimensions_of_bonding": 3, "is_polar": false, "nearest_neighbours_Å": {"Ru–Ga": 2.57, "Ta–Ru": 2.66}, "neighbours": {"Ta": "8 Ru at 2.66 Å, 4 Ta at 3.06 Å and 2 Ga at 3.10 Å", "Ru1": "8 Ga at 2.62 Å and 6 Ru (2 at 2.97 and 4 at 3.06 Å)", "Ru2": "4 Ta at 2.66 Å, 4 Ga at 2.67 Å and 6 Ru (1 at 2.95, 4 at 3.06 and 1 at 3.08 Å)", "Ru3": "8 Ga (4 at 2.57 and 4 at 2.64 Å) and 6 Ru (1 at 2.95, 1 at 2.97 and 4 at 3.06 Å)", "Ga1": "8 Ru (4 at 2.57 and 4 at 2.67 Å), 5 Ga (1 at 2.90 and 4 at 3.06 Å) and 1 Ta at 3.10 Å", "Ga2": "8 Ru (4 at 2.62 and 4 at 2.64 Å) and 6 Ga (1 at 2.90, 1 at 2.93 and 4 at 3.06 Å)"}, "lowest_mixture_of_other_formulas": [{"formula": "TaRu4Ga3", "space_group": "I4/mmm", "share_of_atoms": 0.8, "formation_energy_eV_per_atom": -0.514, "structure_is_from": "Alexandria"}, {"formula": "RuGa2", "space_group": "Fddd", "share_of_atoms": 0.15, "formation_energy_eV_per_atom": -0.439, "structure_is_from": "the Materials Project"}, {"formula": "Ru", "share_of_atoms": 0.05}], "energy_above_that_mixture_meV_per_atom": 57}, "notes_on_the_results": {"notes": ["Another state ties with parallel spins, which are shown by convention.", "The magnetic order is undecided, since the lowest states are too close to rank with confidence. DFT often gives a metal weak moments that the real one lacks, so this one's may not be real."]}, "run_times": {"relaxation_and_ground_state": ["The learned potential PET-MAD, first guess at the structure, which DFT may not use (10 atoms): 11 s on 4 vCPUs (AMD EPYC).", "r²SCAN single point, 8 runs: from 13 s (10 atoms, 256 k-points, light settings) to 1.7 min (20 atoms, 128 k-points, spin-polarised, light settings) on 4 vCPUs (AMD EPYC), summing to 4.8 min.", "r²SCAN single point, 5 runs (spin-polarised): from 14 s (10 atoms, 676 k-points) to 36 s (20 atoms, 128 k-points, light settings) on 16 vCPUs (AMD EPYC), summing to 2.0 min.", "r²SCAN relaxation (10 atoms, 288 k-points, 5 steps): 50 s on 4 vCPUs (AMD EPYC).", "r²SCAN single point with band energies (10 atoms, 676 k-points, bands at 162 k-points, spin-polarised): 22 s on 16 vCPUs (AMD EPYC).", "r²SCAN single point with density of states (10 atoms, 162 k-points, 1,296-point k-mesh for the density of states, spin-polarised): 14 s on 16 vCPUs (AMD EPYC).", "r²SCAN+SOC single point with density of states (10 atoms, 162 k-points, 1,296-point k-mesh for the density of states): 42 s on 16 vCPUs (AMD EPYC).", "Together these used 77 vCPU-minutes."]}}